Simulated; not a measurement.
{"formula": "Cu2HgSiTe2Se2", "space_group": "C2", "property": "Seebeck coefficient against doping and temperature", "of": {"carriers": "electrons"}, "method": {"name": "Boltzmann equation at a constant relaxation time, on HSE06's bands with spin–orbit coupling, as our own script fitted them to its levels and r²SCAN's", "program": "The DFT code and BoltzTraP2 26.3.1", "known_error": "In our tests on 16 doped crystals with gaps under 1 eV in r²SCAN, it missed 66 measured coefficients by 20 μV/K in the median, and nine in ten by under 70."}, "notes": ["BoltzTraP2 interpolated the bands from 386 k-points that symmetry leaves distinct, and misses further points near the edges by about 1 meV.", "Each mass is that of one parabolic band with as many electrons and the same conductivity or Seebeck coefficient. Those are of the electrons alone, and count the undoped crystal's own among them.", "The values without an axis are for grains of all orientations side by side. In so low a symmetry the axes are the conductivity's principal ones, which are found anew at each doping and temperature.", "While one sign of carrier conducts, the coefficient depends on how the relaxation time changes with energy, and not on its length. The second set of values has scattering in proportion to the density of states, which in doped crystals missed measurements by more, nearly always falling short, and sometimes had the wrong sign.", "Doping only moves the Fermi level in the static crystal's bands, which is crude at 10²¹ per cm³. Phonon drag and polarons are left out, and whether the crystal can be so doped or so heated isn't calculated.", "The remaining notes are on the crystal's structure and ground state.", "r²SCAN+rVV10 puts Cu's and Ag's filled d levels too high, so such a compound's gap is typically 0.6 to 1.1 eV too narrow, and can close."], "caution": "Some of these results are doubtful; see the notes after them.", "values": {"net_doping_per_cm3": [1e+18, 1e+19, 1e+20, 1e+21], "seebeck_coefficient_microvolt_per_K": {"300 K": [-223, -101, -56, null], "600 K": [-366, -207, -105, null], "900 K": [-452, -287, -147, null]}, "seebeck_coefficient_with_scattering_by_density_of_states_microvolt_per_K": {"300 K": [-160, -15, -18, null], "600 K": [-251, -79, -24, null], "900 K": [-322, -143, -39, null]}, "seebeck_coefficient_by_axis_microvolt_per_K": {"best conducting": {"300 K": [-225, -105, -57, null], "600 K": [-372, -213, -109, null], "900 K": [-462, -294, -153, null]}, "second": {"300 K": [-226, -106, -58, null], "600 K": [-374, -215, -110, null], "900 K": [-465, -297, -154, null]}, "third": {"300 K": [-218, -90, -48, null], "600 K": [-346, -185, -88, null], "900 K": [-416, -258, -121, null]}}, "conductivity_over_relaxation_time_1e18_per_ohm_m_s": {"300 K": [0.23, 1.9, 13, null], "600 K": [0.19, 1.7, 12, null], "900 K": [0.16, 1.4, 12, null]}, "conductivity_over_relaxation_time_by_axis_1e18_per_ohm_m_s": {"best conducting": {"300 K": [0.25, 2.1, 15, null], "600 K": [0.21, 1.9, 15, null], "900 K": [0.18, 1.7, 14, null]}, "second": {"300 K": [0.24, 2.0, 15, null], "600 K": [0.2, 1.8, 15, null], "900 K": [0.18, 1.6, 14, null]}, "third": {"300 K": [0.2, 1.6, 8.2, null], "600 K": [0.15, 1.3, 7.6, null], "900 K": [0.11, 0.99, 6.8, null]}}, "undoped_seebeck_coefficient_microvolt_per_K": {"600 K": -341, "900 K": -262}, "undoped_seebeck_coefficient_with_scattering_by_density_of_states_microvolt_per_K": {"600 K": -604, "900 K": -408}, "undoped_seebeck_coefficient_by_axis_microvolt_per_K": {"best conducting": {"600 K": -136, "900 K": -196}, "second": {"600 K": -426, "900 K": -311}, "third": {"600 K": -541, "900 K": -289}}, "undoped_conductivity_over_relaxation_time_1e18_per_ohm_m_s": {"600 K": 0.0015, "900 K": 0.036}, "undoped_conductivity_over_relaxation_time_by_axis_1e18_per_ohm_m_s": {"best conducting": {"600 K": 0.0017, "900 K": 0.042}, "second": {"600 K": 0.0015, "900 K": 0.04}, "third": {"600 K": 0.0011, "900 K": 0.028}}, "undoped_carriers_of_each_sign_per_cm3": {"600 K": 5700000000000000.0, "900 K": 1.8e+17}, "fermi_level_above_the_conduction_band_bottom_eV": {"300 K": [0.01, 0.12, 0.3, null], "600 K": [-0.06, 0.08, 0.28, null], "900 K": [-0.18, 0.01, 0.25, null]}, "conductivity_mass_in_electron_masses": {"300 K": [0.12, 0.15, 0.22, null], "600 K": [0.15, 0.17, 0.23, null], "900 K": [0.19, 0.2, 0.24, null]}, "seebeck_mass_in_electron_masses": {"300 K": [0.12, 0.17, 0.41, null], "600 K": [0.18, 0.24, 0.41, null], "900 K": [0.28, 0.31, 0.43, null]}, "highest_power_factor_over_relaxation_time_1e10_W_per_m_K2_s": {"300 K": 4.1, "600 K": 14, "900 K": 26}, "doping_at_that_power_factor_per_cm3": {"300 K": 7e+19, "600 K": 1e+20, "900 K": 2e+20}, "seebeck_coefficient_at_that_power_factor_microvolt_per_K": {"300 K": -67, "600 K": -97, "900 K": -114}, "with_a_coefficient_of_at_least_100_microvolt_per_K": {"highest_power_factor_over_relaxation_time_1e10_W_per_m_K2_s": {"300 K": 2.0, "600 K": 14}, "doping_at_that_power_factor_per_cm3": {"300 K": 1e+19, "600 K": 1e+20}, "seebeck_coefficient_at_that_power_factor_microvolt_per_K": {"300 K": -100, "600 K": -100}}, "gap_of_these_bands_eV": 0.76}, "structure": {"cell": {"a": 12.661, "b": 5.932, "c": 5.909, "beta": 116.7}, "sites": [["Cu", "4c", 0.2499, 0, 0.2774], ["Hg", "2a", 0, 0.507, 0], ["Si", "2b", 0, 0.0332, 0.5], ["Te", "4c", 0.1391, 0.7859, 0.8607], ["Se", "4c", 0.1297, 0.2366, 0.4011]], "relaxed_in": "r²SCAN+rVV10", "starting_structure": "a calculated one from the Open Quantum Materials Database"}, "ground_state": {"method": "r²SCAN+rVV10", "program": "dft", "energy_above_hull_meV_per_atom": 31, "magnetic_order": "none"}, "notes_on_the_results": {"notes": ["The bands are r²SCAN's, corrected by a fit to HSE06's own levels at 38 k-points. Near the edges the fit misses a point that is left out of it by about 6 meV, on average.", "The bands have a gap of 0.76 eV, against a gap of 0.19 eV in r²SCAN with spin–orbit coupling. HSE06 was made self-consistent on a thin k-mesh, which can widen a narrow gap by about 0.05 eV.", "Within 0.3 eV of their bottom, the conduction bands have minima at Γ (one valley) and at the zone-boundary point k = (0.5, 0.5, −0.5) (2 valleys, 0.16 eV higher). Here k is in the reciprocal axes of the conventional cell. Valleys with a barrier of under 15 meV between them count as one.", "The undoped crystal's own electrons and holes change the coefficient by 10 μV/K or more up to 10¹⁸ per cm³ at 900 K, and the second set's often at heavier doping and lower temperature too. Those values hang on the gap, and on giving electrons and holes the same relaxation time.", "The undoped values hang on the gap, and the coefficient above all on the assumption that electrons and holes have the same relaxation time. At 600 K they hold only for a perfect crystal, since a real one's defects can outnumber so few carriers. At 300 K the gap is too wide for the sums to give them.", "A null Seebeck coefficient at one doping is where the Fermi level would lie over 0.5 eV beyond the gap, which wasn't calculated.", "The highest power factor is sought among the dopings of 10¹⁷ to 10²¹ per cm³ that give the coefficient the carriers' own sign, and leave the Fermi level within 0.5 eV of the gap. At 300 and 600 K its coefficient is under 100 μV/K in size, so the carriers' own conduction of heat would leave a poor thermoelectric."]}, "run_times": {"this_property": ["r²SCAN single point, 2 runs (8 atoms): 9 s (48 k-points) and 23 s (200 k-points) on 4 vCPUs (AMD EPYC).", "r²SCAN single point with band energies (8 atoms, 135 k-points, bands at 172 k-points): 20 s on 16 vCPUs (AMD EPYC).", "r²SCAN single point with band energies (8 atoms, 135 k-points, bands at 5 k-points): 14 s on 4 vCPUs (AMD EPYC).", "r²SCAN+SOC single point with band energies, 10 runs (8 atoms, 96 k-points): from 17 s (bands at 3 k-points) to 37 s (bands at 80 k-points) on 16 vCPUs (AMD EPYC), summing to 4.6 min.", "Gaussian-process model of a hybrid's correction to the bands, 3 runs: 1 to 2 s each on 4 vCPUs (Intel Xeon), summing to 5 s.", "HSE06+SOC single point with band energies, 2 runs (8 atoms, 16 k-points, light settings): 1.9 min (bands at 13 k-points) and 2.6 min (bands at 18 k-points) on 16 vCPUs (AMD EPYC).", "BoltzTraP2, band interpolation and Boltzmann transport (8 atoms, 8 bands, 386 irreducible k-points): 18 s on 4 vCPUs (Intel Xeon).", "BoltzTraP2, band interpolation and search for valleys (8 atoms, 8 bands, 386 irreducible k-points): 18 s on 4 vCPUs (Intel Xeon).", "Together these used 2.6 vCPU-hours."]}}